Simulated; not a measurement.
{"formula": "TlScSb2O8", "space_group": "Cmmm", "property": "spin–orbit splittings at the band edges", "method": {"name": "r²SCAN with spin–orbit coupling", "program": "dft", "known_error": "In our tests on 11 semiconductors with no atom heavier than tellurium, r²SCAN's split-off energies were typically 5% under the measured ones (in Carrier and Wei, arXiv:cond-mat/0403409), while its gaps are usually too narrow, and its spin splittings have had only one test against measurement (Sakano et al., arXiv:1205.3005)."}, "notes": ["The bands, and so the gap, were made self-consistent with spin–orbit coupling, with no atom moved.", "The crystal has an inversion, which with time reversal keeps every level twofold, so no band's spins are split.", "The remaining notes are on the crystal's structure and ground state.", "The gap in r²SCAN is typically 20 to 30% too narrow, by our tests."], "structure": {"cell": {"a": 6.728, "b": 7.022, "c": 6.358}, "sites": [["Tl", "2a", 0, 0, 0], ["Sc", "2d", 0, 0, 0.5], ["Sb", "4l", 0, 0.5, 0.2537], ["O", "4i", 0, 0.3229, 0], ["O", "4j", 0, 0.3134, 0.5], ["O", "8o", 0.211, 0, 0.2646]], "relaxed_in": "r²SCAN", "starting_structure": "a calculated one from the Alexandria database"}, "values": {"r²SCAN_gap_without_the_coupling_eV": 1.7, "r²SCAN_gap_with_the_coupling_eV": 1.71, "valence_top_at": "Γ", "conduction_bottom_at": "Γ", "valence_spin_splitting_meV": 0, "valence_spin_splitting_coefficient_α_eV_Å": 0, "conduction_spin_splitting_meV": 0, "conduction_spin_splitting_coefficient_α_eV_Å": 0}, "ground_state": {"method": "r²SCAN", "program": "dft", "energy_above_hull_meV_per_atom": 36, "magnetic_order": "none"}, "notes_on_the_results": {"notes": ["Without the coupling, neither edge is a threefold level that lies clear of the other bands, so no split-off energy is given."]}, "run_times": {"this_property": ["r²SCAN+SOC single point with band energies (12 atoms, 72 k-points, with a search for the band edges over many further k-points): 10 s on 16 vCPUs (Intel Xeon)."]}}